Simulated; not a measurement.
{"formula": "CrFe2GaN", "space_group": "C2/m", "property": "electric field gradients and quadrupole couplings", "method": {"name": "r²SCAN", "program": "dft", "known_error": "In our tests on 74 crystals, none a known magnet or with a U, 83 quadrupole couplings lay typically 10% from the measured ones, but small ones can be far off, and in four salts with nearly degenerate d orbitals Fe's Mössbauer splittings were mostly 1.6 to 3 times too large."}, "notes": ["The gradients are for atoms at rest. Vzz is the tensor's principal value of largest size. A coupling is the size of eQVzz/h, for the isotope's tabulated quadrupole moment Q (Stone, IAEA, INDC(NDS)-0833, 2021).", "The gradients are those of the magnetic state, whose order, uneven filling of the orbitals or slight distortion can give a site a gradient or an asymmetry that the structure's symmetry forbids. Where it makes a site's atoms differ, the largest is given. An NQR line leaves out the hyperfine field of that order, which would split it.", "The remaining notes are on the crystal's structure and ground state.", "r²SCAN can give a metal moments that are too large, or that the real one lacks, and can choose the wrong order."], "caution": "Some of these results are doubtful; see the notes after them.", "values": {"sites": {"Cr": {"Vzz_1e21_V_per_m2": -6.16, "asymmetry": 0.19, "isotope": "53Cr", "quadrupole_coupling_size_MHz": 22.3, "highest_NQR_line_MHz": 11.2}, "Fe": {"Vzz_1e21_V_per_m2": -6.09, "asymmetry": 0.79}, "Ga": {"Vzz_1e21_V_per_m2": -3.86, "asymmetry": 0.69, "Vzz_axis": "along b (towards a neighbouring Cr)", "isotope": "69Ga", "quadrupole_coupling_size_MHz": 16.0, "highest_NQR_line_MHz": 8.58}, "N": {"Vzz_1e21_V_per_m2": -1.68, "asymmetry": 0.22, "isotope": "14N", "quadrupole_coupling_size_MHz": 0.829, "highest_NQR_line_MHz": 0.668}}}, "structure": {"cell": {"a": 5.575, "b": 5.281, "c": 3.946, "beta": 91.73}, "sites": [["Cr", "2a", 0, 0, 0], ["Fe", "4f", 0.25, 0.25, 0.5], ["Ga", "2b", 0, 0.5, 0], ["N", "2c", 0, 0, 0.5]], "relaxed_in": "r²SCAN", "starting_structure": "a calculated one from the Alexandria database"}, "ground_state": {"method": "r²SCAN", "program": "dft", "energy_above_hull_meV_per_atom": 257, "magnetic_order": "antiferromagnetic"}, "notes_on_the_results": {"notes": ["By Löwdin's projections, Ga's p orbital along the axis of Vzz holds 0.93 electrons, and the two across it 0.90 each on average. These counts move charge from anions to cations, so they compare only between sites with like neighbours, and to about 0.03 electron. In our tests an imbalance of under 0.2 electron followed the gradient poorly.", "At Cr, Fe and N, a coarser mesh of k-points may change the gradient by up to a quarter, or by 0.04 × 10²¹ V/m² where it is small.", "The remaining notes are on the crystal's structure and ground state.", "The crystal's relaxation began in space group P4/mmm with 5 atoms in the primitive cell, and didn't keep that symmetry."]}, "run_times": {"this_property": ["r²SCAN single point with electric field gradients, 2 runs (10 atoms, spin-polarised): 65 s (1,536 k-points) and 2.0 min (3,840 k-points) on 16 vCPUs (AMD EPYC).", "r²SCAN single point (10 atoms, 10×10×10 k-mesh, spin-polarised): 46 s on 16 vCPUs (AMD EPYC).", "Together these used 61 vCPU-minutes."]}}